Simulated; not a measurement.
{"formula": "Zr6Os7Al16", "space_group": "Fm-3m", "property": "electric field gradients and quadrupole couplings", "method": {"name": "r²SCAN", "program": "dft", "known_error": "These runs use's own PAW data, which differ from the ground state's."}, "notes": ["The gradients are for atoms at rest. Vzz is the tensor's principal value of largest size. A coupling is the size of eQVzz/h, for the isotope's tabulated quadrupole moment Q (Stone, IAEA, INDC(NDS)-0833, 2021). A site's number counts its element's sites in the structure's order.", "Spin–orbit coupling is left out, which can move the gradients at and beside Os. In our tests it moved some heavy elements' by next to nothing, and Bi's in Bi₂Se₃ by over half."], "caution": "Some of these results are doubtful; see the notes after them.", "structure": {"cell": {"a": 12.321}, "sites": [["Zr", "24e", 0.291, 0, 0], ["Os", "4a", 0, 0, 0], ["Os", "24d", 0, 0.25, 0.25], ["Al", "32f", 0.1199, 0.1199, 0.1199], ["Al", "32f", 0.3356, 0.3356, 0.3356]], "relaxed_in": "r²SCAN", "starting_structure": "a calculated one from the Open Quantum Materials Database"}, "values": {"sites": {"Zr": {"Vzz_1e21_V_per_m2": 9.98, "asymmetry": 0.0, "isotope": "91Zr", "quadrupole_coupling_size_MHz": 42.5, "highest_NQR_line_MHz": 12.7}, "Os1": {"Vzz_1e21_V_per_m2": 0.0}, "Os2": {"Vzz_1e21_V_per_m2": 5.15, "asymmetry": 0.63, "Vzz_axis": "along ⟨110⟩", "isotope": "189Os", "quadrupole_coupling_size_MHz": 107, "highest_NQR_line_MHz": 57.0}, "Al1": {"Vzz_1e21_V_per_m2": 0.12, "asymmetry": 0.0, "isotope": "27Al", "quadrupole_coupling_size_MHz": 0.431, "highest_NQR_line_MHz": 0.129}, "Al2": {"Vzz_1e21_V_per_m2": 3.33, "asymmetry": 0.0, "isotope": "27Al", "quadrupole_coupling_size_MHz": 11.8, "highest_NQR_line_MHz": 3.54}}}, "ground_state": {"method": "r²SCAN", "program": "dft", "energy_above_hull_meV_per_atom": 17, "magnetic_order": "none"}, "notes_on_the_results": {"notes": ["At Os2, a coarser mesh of k-points changes the gradient by 9%.", "By Löwdin's projections in the DFT code, Os2's d orbitals hold 7.30 electrons, and dxy + dx²−y² − (dxz + dyz)/2 − dz² is +0.07, with z along the axis of Vzz. These counts move charge from anions to cations, so they compare only between sites with like neighbours, and to about 0.03 electron. A positive imbalance makes Vzz more positive, but uneven p orbitals, which aren't counted, often outweigh it.", "At Zr, Al1 and Al2, a coarser mesh of k-points may change the gradient by up to a quarter, or by 0.04 × 10²¹ V/m² where it is small.", "We haven't compared a gradient at Os2 with measurement, so the known error doesn't cover it."]}, "run_times": {"this_property": ["r²SCAN single point with electric field gradients (29 atoms, 6×6×6 k-mesh): 47 s on 4 vCPUs (Intel Xeon).", "r²SCAN single point with electric field gradients on a coarser k-mesh as a check (29 atoms, 5×5×5 k-mesh): 47 s on 4 vCPUs (Intel Xeon).", "r²SCAN single point (29 atoms, 6×6×6 k-mesh): 10 s on 16 vCPUs (AMD EPYC).", "Together these used 8.9 vCPU-minutes."]}}